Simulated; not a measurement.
{"material": "amorphous Ta₂O₅", "defect": "P in place of Ta", "method": "These results are calculated by density functional theory, in the hybrid HSE06 unless a key names another functional. The film is modelled by 6 periodic cells, with no surface, which were chosen from 8 for a low energy and a wide gap. First the learned potential PET-MAD-S 1.6 quenched them from the melt at about 70 K/ps, with springs to keep hot anions from pairing. r²SCAN then aged each by keeping whichever of over 100 local disturbances lowered it, and r²SCAN+rVV10 relaxed it to zero stress. Plain r²SCAN then relaxed its atoms once more. Each site is a random Ta atom of a cell. The film only relaxes about the defect, and isn't melted or annealed with it, so an impurity that was there during growth may be bonded otherwise. Our plane-wave PAW DFT code relaxed each charge at fixed volume and spin, first in r²SCAN (500 eV) from distorted starts and from the neighbouring charges' structures, and then in HSE06 (450 eV) from the best of those, at Γ. Spin–orbit coupling and zero-point motion are left out. Charged cells have Kumagai and Oba's correction, and vertical levels that of Gake et al., both in our own code, with the film's dielectric constants from perturbation theory in r²SCAN, at Γ in one to three of its cells.", "known_error": "In our tests, mostly on vacancies, H and main-group guests in oxides and nitrides, a site's thermodynamic level in HSE06 moved by 0.05 eV in VASP at the same structures (root mean square), by 0.2 in a cell four times as large, and by 0.2 with 60% more starts, which moved a mean of six sites by 0.1. Most hardly moved, and a few by 1 eV or more. Those starts moved HSE06's vertical levels by 0.4 eV, and formation energies in both HSE06 and r²SCAN by 0.2, apart from two sites in Si₃N₄. Where we compared them, HSE06's gaps of such cells lay from about 1.5 eV under measured ones (SiO₂ and AlN) to about 1 over (Nb₂O₅), so whether a level near an edge is in a real film's gap isn't settled.", "check_against_measurements": "In HSE06, eleven vertical levels in amorphous oxides were 0.9 eV from measured absorption, photoemission and detrapping energies (root mean square), which misses our bar of 0.6, though an absorption also has the attraction that these leave out. The error in a change was 1.2 eV, against 2.1 for predicting none. HSE06's thermodynamic levels in two silicate glasses failed against redox potentials in melts: under 80% of pairs were in order, and changes were worse than predicting none. A melt compensates each charge and these cells don't, and the errors follow the defect's charge, by about 1 eV for each unit.", "definitions": "A level is the Fermi level at which two relaxed charges are equal in energy, whatever barrier lies between them. A vertical level keeps the atoms of its first charge, and has no attraction between electron and hole. Each method's edges are its own highest filled and lowest empty levels of the same cell with nothing added. They can be tail states, and they and the film's own traps can lie on the miscoordinated atoms that a fast quench leaves. U is the level at which a charge gains an electron less that at which it loses one. It is given only at sites where every carrier is on or beside the defect, and the spin on the P changes in both steps with no bond between anions made or broken, so its mean needn't be the difference of the mean levels. A carrier counts as spread if under about half of it lies in a sphere of 15 atoms' volume. So small a cell can't hold a shallow, hydrogen-like state. A state with no unpaired electron is spin-restricted. Each method has its own state of each charge, which is the lowest that it found, except that one with a spread carrier has to be 0.7 eV lower to count, and one with a carrier trapped elsewhere 0.5 eV. Charges that weren't tried can be lower, as the film itself can trap further carriers. A bond is any contact within 0.45 Å of the covalent radii's sum that no third atom bridges at over 80°. Formation energies have the Fermi level at the method's own valence edge, and exchange atoms with black P and bcc Ta. They leave out what the glass itself gained, where undoing the defect shows a gain. If the P held all the change, its formal valence would be the charge plus 5.", "charges_tried": ["+1", "0", "−1", "−2"], "sites": 6, "levels": [{"charges": "+1/0", "above_valence_edge_in_hse06_ev": {"mean": 1.0, "standard_deviation": 0.23, "sites": 6}, "below_conduction_edge_in_hse06_ev": {"mean": 3.88, "standard_deviation": 0.26, "sites": 6}, "above_valence_edge_by_site_in_hse06_ev": [1.18, 0.84, 0.77, 0.78, 1.13, 1.3], "above_valence_edge_where_all_carriers_are_on_or_beside_the_defect_in_hse06_ev": {"mean": 0.8, "standard_deviation": 0.04, "sites": 3}, "above_valence_edge_in_r2scan_ev": {"mean": 0.34, "standard_deviation": 0.22, "sites": 6}, "notes_on_hse06": ["At 3 of the 6 sites a carrier lies mainly on the film's atoms beyond the defect's first neighbours at charge +1, in a trap that the film has anyway or that the defect made.", "At 3 of the 6 sites the spin changes on the atoms beside the P, and hardly on the P itself."]}, {"charges": "0/−1", "above_valence_edge_in_hse06_ev": {"mean": 4.63, "standard_deviation": 0.2, "sites": 6}, "below_conduction_edge_in_hse06_ev": {"mean": 0.25, "standard_deviation": 0.21, "sites": 6}, "above_valence_edge_by_site_in_hse06_ev": [4.4, 4.88, 4.67, 4.7, 4.75, 4.4], "above_valence_edge_where_all_carriers_are_on_or_beside_the_defect_in_hse06_ev": {"mean": 4.88, "sites": 1}, "above_valence_edge_in_r2scan_ev": {"mean": 3.88, "standard_deviation": 0.31, "sites": 6}, "notes_on_hse06": ["At 5 of the 6 sites a carrier lies mainly on the film's atoms beyond the defect's first neighbours at charge −1, in a trap that the film has anyway or that the defect made.", "At 1 of the 6 sites it lies above the conduction edge, so charge −1 is at best metastable."]}, {"charges": "−1/−2", "above_valence_edge_in_hse06_ev": {"mean": 3.83, "standard_deviation": 0.47, "sites": 6}, "below_conduction_edge_in_hse06_ev": {"mean": 1.06, "standard_deviation": 0.41, "sites": 6}, "above_valence_edge_by_site_in_hse06_ev": [4.19, 3.17, 3.71, 4.51, 3.81, 3.59], "above_valence_edge_where_all_carriers_are_on_or_beside_the_defect_in_hse06_ev": {"mean": 3.17, "sites": 1}, "above_valence_edge_in_r2scan_ev": {"mean": 2.93, "standard_deviation": 0.46, "sites": 6}, "notes_on_hse06": ["At 5 of the 6 sites a carrier lies mainly on the film's atoms beyond the defect's first neighbours at charge −1, in a trap that the film has anyway or that the defect made."]}, {"charges": "0/−2", "above_valence_edge_in_hse06_ev": {"mean": 4.23, "standard_deviation": 0.22, "sites": 6}, "below_conduction_edge_in_hse06_ev": {"mean": 0.65, "standard_deviation": 0.17, "sites": 6}, "above_valence_edge_by_site_in_hse06_ev": [4.29, 4.02, 4.19, 4.6, 4.28, 3.99], "above_valence_edge_in_r2scan_ev": {"mean": 3.4, "standard_deviation": 0.2, "sites": 6}}], "vertical_levels": [{"from_charge": "+1", "to_charge": "0", "above_valence_edge_in_hse06_ev": {"mean": 2.78, "standard_deviation": 0.16, "sites": 3}, "below_conduction_edge_in_hse06_ev": {"mean": 2.12, "standard_deviation": 0.22, "sites": 3}, "above_valence_edge_by_site_in_hse06_ev": [null, 2.96, 2.65, 2.73, null, null], "notes_on_hse06": ["At 3 of the 6 sites there is no value, as a carrier lay away from the defect, the orbital nearest the gap wasn't the defect's, the changed state wasn't found on it, or a calculation failed. The mean leaves such sites out."]}, {"from_charge": "−1", "to_charge": "0", "above_valence_edge_in_hse06_ev": {"mean": 1.3, "sites": 1}, "below_conduction_edge_in_hse06_ev": {"mean": 3.54, "sites": 1}, "above_valence_edge_by_site_in_hse06_ev": [null, 1.3, null, null, null, null], "notes_on_hse06": ["At 5 of the 6 sites there is no value, as a carrier lay away from the defect, the orbital nearest the gap wasn't the defect's, the changed state wasn't found on it, or a calculation failed. The mean leaves such sites out."]}, {"from_charge": "−1", "to_charge": "−2", "above_valence_edge_in_hse06_ev": {"mean": 4.68, "sites": 1}, "below_conduction_edge_in_hse06_ev": {"mean": 0.16, "sites": 1}, "above_valence_edge_by_site_in_hse06_ev": [null, 4.68, null, null, null, null], "notes_on_hse06": ["At 5 of the 6 sites there is no value, as a carrier lay away from the defect, the orbital nearest the gap wasn't the defect's, the changed state wasn't found on it, or a calculation failed. The mean leaves such sites out."]}, {"from_charge": "−2", "to_charge": "−1", "above_valence_edge_in_hse06_ev": {"mean": 1.3, "standard_deviation": 0.25, "sites": 6}, "below_conduction_edge_in_hse06_ev": {"mean": 3.59, "standard_deviation": 0.26, "sites": 6}, "above_valence_edge_by_site_in_hse06_ev": [1.3, 1.65, 0.97, 1.24, 1.52, 1.11]}], "u_by_charge_in_hse06_ev": {"−1": {"mean": -1.71, "sites": 1}}, "states_in_hse06": [{"charge": "+1", "sites_by_where_its_carriers_lie": {"some trapped elsewhere in the film": 3, "on or beside the defect": 3}, "sites_where_it_is_the_lowest_of_the_charges_tried_somewhere_in_the_gap": 6, "sites_by_unpaired_electrons": {"1": 6}, "sites_by_element_with_most_spin": {"O": 6}, "the_guests_spin_and_bonds_are_of": "the 3 of these sites with no carrier elsewhere", "spin_on_the_added_P_where_the_state_has_unpaired_electrons": {"mean": 0.0, "standard_deviation": 0.0, "sites": 3}, "bonds_of_the_added_P": {"O": {"mean_number": 4.0, "mean_length_angstrom": 1.54}}, "formation_energy_in_r2scan_ev": {"mean": 2.43, "standard_deviation": 0.96, "sites": 6}}, {"charge": "0", "sites_where_it_is_the_lowest_of_the_charges_tried_somewhere_in_the_gap": 6, "sites_by_unpaired_electrons": {"0": 6}, "bonds_of_the_added_P": {"O": {"mean_number": 4.0, "mean_length_angstrom": 1.54}}, "formation_energy_in_r2scan_ev": {"mean": 2.77, "standard_deviation": 0.85, "sites": 6}}, {"charge": "−1", "sites_by_where_its_carriers_lie": {"some trapped elsewhere in the film": 5, "on or beside the defect": 1}, "sites_where_it_is_the_lowest_of_the_charges_tried_somewhere_in_the_gap": 0, "sites_by_unpaired_electrons": {"1": 6}, "sites_by_element_with_most_spin": {"Ta": 5, "P": 1}, "the_guests_spin_and_bonds_are_of": "the 1 of these sites with no carrier elsewhere", "spin_on_the_added_P_where_the_state_has_unpaired_electrons": {"mean": 0.55, "sites": 1}, "bonds_of_the_added_P": {"O": {"mean_number": 3.0, "mean_length_angstrom": 1.55}}, "formation_energy_in_r2scan_ev": {"mean": 6.65, "standard_deviation": 0.91, "sites": 6}}, {"charge": "−2", "sites_by_where_its_carriers_lie": {"on or beside the defect": 6}, "sites_where_it_is_the_lowest_of_the_charges_tried_somewhere_in_the_gap": 6, "sites_by_unpaired_electrons": {"0": 6}, "bonds_of_the_added_P": {"O": {"mean_number": 3.0, "mean_length_angstrom": 1.61}, "Ta": {"mean_number": 0.5, "mean_length_angstrom": 2.88}}, "formation_energy_in_r2scan_ev": {"mean": 9.58, "standard_deviation": 0.59, "sites": 6}}], "film": {"cells": 6, "atoms_in_a_cell": {"O": 75, "Ta": 30}, "atoms_of_all_its_cells_by_number_of_bonds_in_r2scan": {"O": {"2": 305, "3": 144, "4": 1}, "Ta": {"4": 2, "5": 50, "6": 109, "7": 18, "8": 1}}, "density_in_r2scan_rvv10_g_per_cm3": 7.66, "static_dielectric_constant_in_r2scan": 22.49, "electronic_dielectric_constant_in_r2scan": 4.44, "gap_in_hse06_ev": 4.88, "gap_in_r2scan_ev": 3.78, "cells_found_to_trap_one_hole_stably_with_nothing_added_in_hse06": "6 of 6", "level_of_that_hole_above_valence_edge_in_hse06_ev": {"mean": 1.01, "standard_deviation": 0.08, "sites": 6}, "cells_found_to_trap_one_electron_stably_with_nothing_added_in_hse06": "6 of 6", "level_of_that_electron_above_valence_edge_in_hse06_ev": {"mean": 4.6, "standard_deviation": 0.14, "sites": 6}}, "run_times": ["a batch of r²SCAN relaxations in our DFT code, 135 runs (105 atoms): 13 to 722 s each on 16 vCPUs (AMD EPYC, Intel Xeon).", "a batch of HSE06 relaxations in our DFT code, 40 runs (105 atoms): 47 to 1,357 s each on 16 vCPUs (AMD EPYC, Intel Xeon).", "a batch of HSE06 single points in our DFT code, 6 runs (105 atoms): 70 to 212 s each on 16 vCPUs (AMD EPYC)."]}